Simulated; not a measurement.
{"formula": "C12H14O2S", "space_group": "P-1", "property": "band gap under pressure", "method": {"name": "r²SCAN+rVV10, from cells of slightly less and more volume with the shape and atoms relaxed, at 0 K", "program": "dft", "known_error": "In our tests of r²SCAN on nine mostly stiff crystals without moments, the gap's dE/d ln V was on average 1.0 eV from the measured one and its dE/dP 7 meV per GPa, though a soft crystal's error per GPa can be many times that."}, "notes": ["Its molecules, chains or layers are only weakly bound to one another, so the modulus, and any slope per GPa, is rough.", "The remaining notes are on the crystal's structure and ground state.", "In a crystal of molecules, the gap in r²SCAN+rVV10 was typically 35 to 45% narrower than by G₀W₀ in our tests."], "values": {"gap_slope_with_pressure_meV_per_GPa": -143, "gap_slope_with_log_volume_eV": 1.83, "least_direct_gap_slope_with_log_volume_eV": 1.53, "hydrostatic_bulk_modulus_GPa": 12.8}, "structure": {"cell": {"a": 7.868, "b": 8.568, "c": 8.653, "alpha": 97.72, "beta": 108.37, "gamma": 106.48}, "sites": [["C", "2i", 0.0092, 0.295, -0.0013], ["C", "2i", 0.0202, 0.832, 0.7728], ["C", "2i", 0.0749, 0.2978, 0.1701], ["C", "2i", 0.1493, 0.8342, 0.1193], ["C", "2i", 0.1793, 0.9632, 0.8889], ["C", "2i", 0.1976, 0.5501, 0.4161], ["C", "2i", 0.2386, 0.9608, 0.0587], ["C", "2i", 0.2463, 0.4421, 0.2925], ["C", "2i", 0.3126, 0.1164, 0.884], ["C", "2i", 0.3098, 0.0449, 0.5671], ["C", "2i", 0.3991, 0.6477, 0.8794], ["C", "2i", 0.437, 0.1941, 0.0453], ["H", "2i", 0.0294, 0.1714, 0.3601], ["H", "2i", 0.085, 0.3957, 0.9555], ["H", "2i", 0.0865, 0.5969, 0.3506], ["H", "2i", 0.1467, 0.4776, 0.4971], ["H", "2i", 0.1951, 0.8358, 0.2515], ["H", "2i", 0.1696, 0.9462, 0.5201], ["H", "2i", 0.2667, 0.6716, 0.8222], ["H", "2i", 0.3121, 0.52, 0.2222], ["H", "2i", 0.3237, 0.6584, 0.4966], ["H", "2i", 0.3332, 0.0985, 0.4649], ["H", "2i", 0.3536, 0.3934, 0.3633], ["H", "2i", 0.3843, 0.5802, 0.9752], ["H", "2i", 0.4233, -0.0019, 0.6255], ["H", "2i", 0.4173, 0.5681, 0.7807], ["O", "2i", 0.131, 0.2422, 0.6476], ["O", "2i", 0.3949, 0.1013, 0.1535], ["S", "2i", 0.3174, 0.2144, 0.7196]], "relaxed_in": "r²SCAN+rVV10", "starting_structure": "a measured one from the Crystallography Open Database"}, "ground_state": {"method": "r²SCAN+rVV10", "program": "dft", "energy_above_hull_meV_per_atom": 175, "band_gap_eV": 3.66, "magnetic_order": "none"}, "notes_on_the_results": {"notes": ["With 2% less and more volume (steps of 0.02 in ln V), and the shape and atoms relaxed, the pressure changes by +0.28 and −0.23 GPa, which is a bulk modulus of 12.8 GPa. Each 1% of volume changes a by 0.42%, b by 0.30% and c by 0.36%, and the angles too.", "The r²SCAN+rVV10 gap changes by −37 meV when squeezed and by +36 meV when stretched, so dE/d ln V is 1.83 eV and dE/dP is −143.4 meV per GPa.", "The least direct gap changes by −32 meV when squeezed and by +30 meV when stretched, so its dE/d ln V is 1.53 eV and its dE/dP is −119.5 meV per GPa.", "The remaining notes are on the crystal's structure and ground state.", "Its volume ends 6% smaller than in the measured structure from which it began. The calculation leaves out thermal and zero-point expansion."]}, "run_times": {"this_property": ["r²SCAN+rVV10 relaxation in a fixed cell, 11 runs (58 atoms, 80 k-points): from 38 s (1 step) to 2.4 min (11 steps) on 16 vCPUs (Intel Xeon), summing to 16 min.", "r²SCAN+rVV10 single point with band energies, 3 runs (58 atoms, 3×3×3 k-mesh, bands at 68 k-points): 22 to 32 s each on 16 vCPUs (Intel Xeon), summing to 77 s.", "Together these used 4.6 vCPU-hours."]}}